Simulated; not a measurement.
{"series": "Fluorite oxides with 4 Al on cation sites and 2 Mo on cation sites, in a cell of 32 formula units, stress-free", "what_changes": "the host", "about": "These values are gathered from the members' own records, and the series may have further members that aren't given here. A pair of members is compared in the methods that have both. The methods disagree on it if two put it in opposite orders, each by more than any stated margin, and it's otherwise too close to tell if one is within that margin. Signs are counted likewise. A percentage is null where the mean size is within the margin. Agreement between methods doesn't show that they're right.", "quantities": [{"quantity": "the monoclinic (P2₁/c) phase's energy over the polar phase's, in meV per formula unit", "methods_and_checks": ["DFT, from structures that the learned potential PET-MAD proposed. Each semilocal functional has its own relaxations, and any other method is a single point on those of r²SCAN+rVV10. The nearest checks against measurements follow, for r²SCAN+rVV10. The tetragonal phase's energy over the monoclinic's at 0 K, against the heats of that change in hot HfO2 and ZrO2: 28% too high on 2 values (mark 30%); the change is 98% off. This missed our marks. Whether the dopants with which one lab found a high remanent polarisation (Y, La, Sr, Ba, Nd, Sm and Er) favour polar over monoclinic HfO2, at 6.25%, more than those with a low one (Al, Ga, In, Mg, Co and Ni): 42 of 42 pairs go the right way. This met our marks. The order within either group wasn't tested. Which way HfO2's phases move with more Y, Sr, Ba, Mg or Ce, against experiment: 5 of 6 go the right way. This met our marks. The wrong one is Mg's."], "members": [{"member": "Hf0.5Zr0.5O2", "r²SCAN": -61.3, "PBEsol": -63.9, "HSE06": -73.2}, {"member": "HfO2", "r²SCAN+rVV10": -58.5, "r²SCAN": -70.1, "PBEsol": -70.9, "LDA": -64.5, "HSE06": -78.7}, {"member": "ZrO2", "note": "No value, as the polar phase relaxed to a structure nearer to the tetragonal phase."}]}, {"quantity": "the tetragonal (P4₂/nmc) phase's energy over the polar phase's, in meV per formula unit", "methods_and_checks": ["DFT, from structures that the learned potential PET-MAD proposed. Each semilocal functional has its own relaxations, and any other method is a single point on those of r²SCAN+rVV10. The nearest checks against measurements follow, for r²SCAN+rVV10. The tetragonal phase's energy over the monoclinic's at 0 K, against the heats of that change in hot HfO2 and ZrO2: 28% too high on 2 values (mark 30%); the change is 98% off. This missed our marks. Whether the dopants with which one lab found a high remanent polarisation (Y, La, Sr, Ba, Nd, Sm and Er) favour polar over monoclinic HfO2, at 6.25%, more than those with a low one (Al, Ga, In, Mg, Co and Ni): 42 of 42 pairs go the right way. This met our marks. The order within either group wasn't tested. Which way HfO2's phases move with more Y, Sr, Ba, Mg or Ce, against experiment: 5 of 6 go the right way. This met our marks. The wrong one is Mg's."], "members": [{"member": "Hf0.5Zr0.5O2", "note": "Its own record lists a doubt. The cell that is listed as tetragonal is so only on average. It has distorted with the cell's own period, and only 46% of the Hf and Zr that could have eight bonds keep them. An undistorted tetragonal phase would lie higher.", "r²SCAN": -46.2, "PBEsol": -43.4, "HSE06": -48.8}, {"member": "HfO2", "note": "Its own record lists a doubt. The cell that is listed as tetragonal is so only on average. It has distorted with the cell's own period, and only 50% of the Hf and Zr that could have eight bonds keep them. An undistorted tetragonal phase would lie higher.", "r²SCAN+rVV10": -37.9, "r²SCAN": -36.8, "PBEsol": -34.5, "LDA": -37.7, "HSE06": -41.5}, {"member": "ZrO2", "note": "No value, as the polar phase relaxed to a structure nearer to the tetragonal phase."}]}, {"quantity": "the polar phase's gap, in eV", "methods_and_checks": ["DFT, from structures that the learned potential PET-MAD proposed. Each semilocal functional has its own relaxations, and any other method is a single point on those of r²SCAN+rVV10. The gap counts a defect's level. The nearest checks against measurements follow. The HSE06 gap, against a film of Hf0.5Zr0.5O2: 6% too high on 1 value (mark 10%). This met our marks."], "members": [{"member": "Hf0.5Zr0.5O2", "r²SCAN+rVV10": 2.12, "r²SCAN": 2.19, "PBEsol": 1.85, "LDA": 1.78, "HSE06": 3.1}, {"member": "HfO2", "r²SCAN+rVV10": 2.05, "r²SCAN": 2.13, "PBEsol": 1.79, "LDA": 1.66, "HSE06": 3.04}, {"member": "ZrO2", "note": "No value, as the polar phase relaxed to a structure nearer to the tetragonal phase."}], "agreement": {"margin": 0.03, "all methods": {"on_each_member's_sign": {"agree": 2, "disagree": 0}, "on_each_pair's_order": {"agree": 1, "disagree": 0}}, "r²SCAN against r²SCAN+rVV10": {"on_each_member's_sign": {"agree": 2, "disagree": 0}, "on_each_pair's_order": {"agree": 1, "disagree": 0}, "mean_difference": 0.075, "mean_absolute_difference_as_percent_of_the_mean_size": 3.6, "mean_absolute_difference_in_changes_between_members_as_percent_of_their_mean_size": 14.3}, "PBEsol against r²SCAN+rVV10": {"on_each_member's_sign": {"agree": 2, "disagree": 0}, "on_each_pair's_order": {"agree": 1, "disagree": 0}, "mean_difference": -0.265, "mean_absolute_difference_as_percent_of_the_mean_size": 12.7, "mean_absolute_difference_in_changes_between_members_as_percent_of_their_mean_size": 14.3}, "LDA against r²SCAN+rVV10": {"on_each_member's_sign": {"agree": 2, "disagree": 0}, "on_each_pair's_order": {"agree": 1, "disagree": 0}, "mean_difference": -0.365, "mean_absolute_difference_as_percent_of_the_mean_size": 17.5, "mean_absolute_difference_in_changes_between_members_as_percent_of_their_mean_size": 71.4}, "HSE06 against r²SCAN+rVV10": {"on_each_member's_sign": {"agree": 2, "disagree": 0}, "on_each_pair's_order": {"agree": 1, "disagree": 0}, "mean_difference": 0.985, "mean_absolute_difference_as_percent_of_the_mean_size": 47.2, "mean_absolute_difference_in_changes_between_members_as_percent_of_their_mean_size": 14.3}}}, {"quantity": "the barrier to uniform reversal across the cation planes, in meV per formula unit", "methods_and_checks": ["DFT, from structures that the learned potential PET-MAD proposed. Each semilocal functional has its own relaxations, and any other method is a single point on those of r²SCAN+rVV10. A barrier is its top over the starting state, so it leaves out the larger climb from any lower structure on the way. Barriers have no measured values. The nearest checks against measurements follow, for r²SCAN+rVV10. The steepest slope of a uniform reversal's energy against its polarisation, on the route where it's least, against the coercive fields along c of (111) HfO2 films with Ce, Y or Zr: 7.7 times as large on 5 values (mark 50%). This missed our marks. Films switch by nuclei and moving walls."], "members": [{"member": "Hf0.5Zr0.5O2", "r²SCAN+rVV10": 161.2, "r²SCAN": 178.2, "PBEsol": 157.5, "LDA": 144.8, "HSE06": 197.9}, {"member": "HfO2", "r²SCAN+rVV10": 174.2, "r²SCAN": 193.4, "PBEsol": 170.8, "LDA": 154.6, "HSE06": 211.3}, {"member": "ZrO2", "note": "No value, as the polar phase relaxed to a structure nearer to the tetragonal phase."}], "agreement": {"margin": 2.0, "all methods": {"on_each_member's_sign": {"agree": 2, "disagree": 0}, "on_each_pair's_order": {"agree": 1, "disagree": 0}}, "r²SCAN against r²SCAN+rVV10": {"on_each_member's_sign": {"agree": 2, "disagree": 0}, "on_each_pair's_order": {"agree": 1, "disagree": 0}, "mean_difference": 18.1, "mean_absolute_difference_as_percent_of_the_mean_size": 10.8, "mean_absolute_difference_in_changes_between_members_as_percent_of_their_mean_size": 16.9}, "PBEsol against r²SCAN+rVV10": {"on_each_member's_sign": {"agree": 2, "disagree": 0}, "on_each_pair's_order": {"agree": 1, "disagree": 0}, "mean_difference": -3.55, "mean_absolute_difference_as_percent_of_the_mean_size": 2.1, "mean_absolute_difference_in_changes_between_members_as_percent_of_their_mean_size": 2.3}, "LDA against r²SCAN+rVV10": {"on_each_member's_sign": {"agree": 2, "disagree": 0}, "on_each_pair's_order": {"agree": 1, "disagree": 0}, "mean_difference": -18.0, "mean_absolute_difference_as_percent_of_the_mean_size": 10.7, "mean_absolute_difference_in_changes_between_members_as_percent_of_their_mean_size": 24.6}, "HSE06 against r²SCAN+rVV10": {"on_each_member's_sign": {"agree": 2, "disagree": 0}, "on_each_pair's_order": {"agree": 1, "disagree": 0}, "mean_difference": 36.9, "mean_absolute_difference_as_percent_of_the_mean_size": 22.0, "mean_absolute_difference_in_changes_between_members_as_percent_of_their_mean_size": 3.1}}}, {"quantity": "the barrier on the lowest free path found, in meV per formula unit", "methods_and_checks": ["DFT, from structures that the learned potential PET-MAD proposed. Each semilocal functional has its own relaxations, and any other method is a single point on those of r²SCAN+rVV10. A barrier is its top over the starting state, so it leaves out the larger climb from any lower structure on the way. On a free path the rows of atoms needn't reverse in step, so its barrier depends on the cell's size. The main method is r²SCAN+rVV10. The other methods have only the saddle that is highest in the main one. Barriers have no measured values. The nearest checks against measurements follow, for r²SCAN+rVV10. The steepest slope of a uniform reversal's energy against its polarisation, on the route where it's least, against the coercive fields along c of (111) HfO2 films with Ce, Y or Zr: 7.7 times as large on 5 values (mark 50%). This missed our marks. Films switch by nuclei and moving walls."], "members": [{"member": "Hf0.5Zr0.5O2", "note": "Not every route had a reversed state to search towards. Its own record lists a doubt. In LDA no saddle was found near the free path's top, so it has no value there. The structure found as the free path's top lies no higher than an end of its path in r²SCAN (-12.4 meV per formula unit) and HSE06 (-24.7 meV per formula unit), so it's no top there, and isn't given as a barrier. The free path's top lies at -0.29 eV a cell in PET-MAD and 0.10 in r²SCAN+rVV10, where an atom has moved 0.36 Å from the path. So the search is a poor guide here, and it wasn't tested that this saddle still joins the two states.", "PBEsol": 5.6}, {"member": "HfO2", "note": "Its own record lists a doubt. In PET-MAD the free path passes through a structure 24 meV per formula unit below both polar states. The barrier that is given counts from the start, and the climb out of that structure is larger. The structure found as the free path's top lies no higher than an end of its path in HSE06 (-1.1 meV per formula unit), so it's no top there, and isn't given as a barrier. r²SCAN+rVV10 found no saddle near the free path's top, which was only relaxed across PET-MAD's path, and wasn't relaxed in other functionals.", "r²SCAN+rVV10": 4.9}, {"member": "ZrO2", "note": "No value, as the polar phase relaxed to a structure nearer to the tetragonal phase."}]}, {"quantity": "the polarisation that reverses across the cation planes, in μC/cm²", "methods_and_checks": ["DFT, from structures that the learned potential PET-MAD proposed. Each semilocal functional has its own relaxations, and any other method is a single point on those of r²SCAN+rVV10. The nearest checks against measurements follow, for r²SCAN+rVV10. The polarisation by the tetragonal route, against spontaneous ones inferred from Y-doped HfO2 films: 12% off on 3 values (mark 20%). This met our marks. That polarisation, against √3 times the remanent one of (111) HfO2 films with Ce, Y or Zr: 2.1 times as large on 5 values (mark 20%); the changes are 46% off; 2 of 2 go the right way. This missed our marks. A remanent value counts only the part of a film that is polar and switches."], "members": [{"member": "Hf0.5Zr0.5O2", "r²SCAN+rVV10": 82.8, "r²SCAN": 86.3, "PBEsol": 81.6, "LDA": 79.8}, {"member": "HfO2", "r²SCAN+rVV10": 81.7, "r²SCAN": 85.1, "PBEsol": 80.9, "LDA": 77.8}, {"member": "ZrO2", "note": "No value, as the polar phase relaxed to a structure nearer to the tetragonal phase."}], "agreement": {"margin": 0.3, "all methods": {"on_each_member's_sign": {"agree": 2, "disagree": 0}, "on_each_pair's_order": {"agree": 1, "disagree": 0}}, "r²SCAN against r²SCAN+rVV10": {"on_each_member's_sign": {"agree": 2, "disagree": 0}, "on_each_pair's_order": {"agree": 1, "disagree": 0}, "mean_difference": 3.45, "mean_absolute_difference_as_percent_of_the_mean_size": 4.2, "mean_absolute_difference_in_changes_between_members_as_percent_of_their_mean_size": 9.1}, "PBEsol against r²SCAN+rVV10": {"on_each_member's_sign": {"agree": 2, "disagree": 0}, "on_each_pair's_order": {"agree": 1, "disagree": 0}, "mean_difference": -1.0, "mean_absolute_difference_as_percent_of_the_mean_size": 1.2, "mean_absolute_difference_in_changes_between_members_as_percent_of_their_mean_size": 36.4}, "LDA against r²SCAN+rVV10": {"on_each_member's_sign": {"agree": 2, "disagree": 0}, "on_each_pair's_order": {"agree": 1, "disagree": 0}, "mean_difference": -3.45, "mean_absolute_difference_as_percent_of_the_mean_size": 4.2, "mean_absolute_difference_in_changes_between_members_as_percent_of_their_mean_size": 81.8}}}]}